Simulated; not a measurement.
{"formula": "BaAuIn2Sn", "space_group": "I4mm", "property": "electric field gradients and quadrupole couplings", "method": {"name": "r²SCAN", "program": "dft", "known_error": "These runs use's own PAW data, which differ from the ground state's."}, "notes": ["The gradients are for atoms at rest. Vzz is the tensor's principal value of largest size. A coupling is the size of eQVzz/h, for the isotope's tabulated quadrupole moment Q (Stone, IAEA, INDC(NDS)-0833, 2021).", "Spin–orbit coupling is left out, which can move the gradients at and beside Au, In and Sn. In our tests it moved some heavy elements' by next to nothing, and Bi's in Bi₂Se₃ by over half."], "caution": "Some of these results are doubtful; see the notes after them.", "structure": {"cell": {"a": 4.826, "c": 12.072}, "sites": [["Ba", "2a", 0, 0, 0], ["Au", "2a", 0, 0, 0.3765], ["In", "4b", 0, 0.5, 0.2582], ["Sn", "2a", 0, 0, 0.6039]], "relaxed_in": "r²SCAN", "starting_structure": "a calculated one from the Open Quantum Materials Database"}, "values": {"sites": {"Ba": {"Vzz_1e21_V_per_m2": 5.89, "asymmetry": 0.0, "isotope": "137Ba", "quadrupole_coupling_size_MHz": 33.6, "highest_NQR_line_MHz": 16.8}, "Au": {"Vzz_1e21_V_per_m2": -6.33, "asymmetry": 0.0, "Vzz_axis": "along c (towards a neighbouring Sn)", "isotope": "197Au", "quadrupole_coupling_size_MHz": 83.8, "highest_NQR_line_MHz": 41.9}, "In": {"Vzz_1e21_V_per_m2": 9.42, "asymmetry": 0.58, "isotope": "115In", "quadrupole_coupling_size_MHz": 176, "highest_NQR_line_MHz": 28.5}, "Sn": {"Vzz_1e21_V_per_m2": -2.74, "asymmetry": 0.0}}}, "ground_state": {"method": "r²SCAN", "program": "dft", "energy_above_hull_meV_per_atom": 0, "magnetic_order": "none"}, "notes_on_the_results": {"notes": ["By Löwdin's projections in the DFT code, Au's d orbitals hold 9.63 electrons, and dxy + dx²−y² − (dxz + dyz)/2 − dz² is 0.00, with z along the axis of Vzz. These counts move charge from anions to cations, so they compare only between sites with like neighbours, and to about 0.03 electron. A positive imbalance makes Vzz more positive, but uneven p orbitals, which aren't counted, often outweigh it.", "The gradient at Au is less sure than the known error says. Those of linear gold(I) were 11 to 38% too small, and those of square-planar gold(III) up to 1.9 mm/s off, most of all where the measured one is near zero.", "At Ba, In and Sn, a coarser mesh of k-points may change the gradient by up to a quarter, or by 0.04 × 10²¹ V/m² where it is small."]}, "run_times": {"this_property": ["r²SCAN single point with electric field gradients (5 atoms, 3,087 k-points): 72 s on 4 vCPUs (Intel Xeon).", "r²SCAN single point with electric field gradients on a coarser k-mesh as a check (5 atoms, 1,600 k-points): 35 s on 4 vCPUs (Intel Xeon).", "r²SCAN single point (5 atoms, 600 k-points): 22 s on 4 vCPUs (AMD EPYC).", "Together these used 8.6 vCPU-minutes."]}}